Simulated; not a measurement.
{"formula": "BaAgAu2Zn", "space_group": "I-4m2", "property": "optical response and colour of a metal", "method": {"name": "r²SCAN", "program": "dft", "known_error": "In our tests on 21 metals, its reflectance near 633 nm missed the measured one by 4 percentage points in the median, but by 19 to 28 in copper, TiN and AuAl₂, and in an earlier test by 38 in VN."}, "notes": ["The spectrum is that of independent particles, without local fields or spin–orbit coupling. The free electrons' damping isn't calculated, but taken as 0.1 eV. The transitions between bands are smeared by 0.1 eV, and their lifetimes, which would smooth peaks and dips, are left out.", "A reflectance is a flat surface's at normal incidence, and the colour is that of its mirror reflection in daylight. They and ε are means over polarisations. The film is free-standing and has that mean ε, and the sunlight is AM1.5G. The sphere is far smaller than the wavelength, and a value for a range is a mean over photon energy.", "r²SCAN puts the filled d bands of Ag and Au too high, so any transitions from them begin too low, in a true metal by some tenths of an eV.", "The lowest plasmon is taken as the first energy at which ε₁ rises through zero with an ε₂ under 2, or under 5 if that zero is sharp. The strongest peak of energy loss can lie far higher."], "values": {"unscreened_plasma_energy_of_free_electrons_eV": 4.95, "polarisation_of_plasmon_and_onset": "none, as they are those of the mean ε", "lowest_plasmon_eV": 7.5, "interband_onset_eV": null, "reflectance_percent": {"450 nm": 56, "550 nm": 63, "633 nm": 65, "650 nm": 65}, "permittivity_at_633_nm": {"ε1": -10, "ε2": 13}, "interband_ε2": {"0.5 eV": 29, "0.75 eV": 28, "1 eV": 35, "1.25 eV": 33, "1.5 eV": 20, "2 eV": 12, "3 eV": 5.9, "5 eV": 4.6}, "plasmonic_quality_−ε1/ε2_at_633_nm": 0.79, "colour_CIELAB": {"L*": 84, "a*": -2, "b*": 6, "C*": 7}, "sunlight_absorbed_by_an_opaque_piece_percent": 34, "daylight_through_a_10_nm_film_percent": 36, "width_of_hyperbolic_range_eV": 0.0, "absorption_of_a_small_sphere_in_water_um2_per_um3": {"400 to 700 nm": 30, "700 to 1350 nm": 5.3}, "mean_interband_ε2_from_800_to_2500_nm": 29}, "structure": {"cell": {"a": 4.475, "c": 11.85}, "sites": [["Ba", "2a", 0, 0, 0], ["Ag", "2c", 0, 0.5, 0.25], ["Au", "4e", 0, 0, 0.3825], ["Zn", "2d", 0, 0.5, 0.75]], "relaxed_in": "r²SCAN", "starting_structure": "a calculated one from the Alexandria database"}, "ground_state": {"method": "r²SCAN", "program": "dft", "energy_above_hull_meV_per_atom": 69, "magnetic_order": "none"}, "notes_on_the_results": {"notes": ["The free electrons' plasma energy is 4.95 eV (4.9 across c and 5.0 along c). The mean ε₁ first rises through zero at 4.10 eV, but with an ε₂ of 4.6 that is too damped to count as a plasmon. With such a loss a zero counts only if its width is under a fifth of its energy, and this one's width is more than that energy. The lowest zero that is sharp, or has little loss, is the plasmon at 7.50 eV. By axis, the lowest plasmons are: 7.73 eV (a zero at 4.06 eV is too damped) across c and 7.02 eV (a zero at 0.79 eV is too damped) along c.", "Up to 8 eV, the mean ε₂ of the transitions between bands has a local peak of 36 at 1.1 eV. It is already over 1 at 0.3 eV, the lowest energy that is looked at, so no onset is given. A clear window, in which it stays under 1 just above the plasmon, is looked for only where the plasmon lies under 5 eV.", "At 633 nm, by axis, ε is −6.3 + 13i across c and −18 + 13i along c. Depending on the polarisation, it reflects 59% across c and 77% along c, a contrast of 19 points by the unrounded values.", "Between 0.5 and 5 eV, a small sphere of it in water absorbs with its most prominent peak at 3.17 eV, where its cross-section for each volume is 75 μm² per μm³ and ε is −3.0 + 3.0i. The sphere's plasmon needs ε₁ near −3.5 and a small ε₂.", "From 7.03 eV to 7.72 eV, ε₁ is negative for one polarisation and positive for another, and that is the widest of several such stretches. But to count as hyperbolic it has to be larger in size than ε₂ in both, and no such range is 0.05 eV wide. Within that stretch it comes nearest at 7.36 eV, where ε is −0.35 + 2.3i across c and 0.37 + 1.8i along c."]}, "run_times": {"this_property": ["r²SCAN single point with independent-particle optics (5 atoms, 512 k-points, 81 bands, k·p interpolation between the k-points): 57 s on 4 vCPUs (AMD EPYC)."]}}